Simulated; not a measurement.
{"stack_from_the_bottom_up": "Mo(110) | ZrAl(001)", "subject": "The electrical resistance and the adhesion of a clean, sharp join of two conductors, as at the floor of a via in a chip's wiring.", "series": ["Sharp joins with Mo(110) (what changes is the other conductor, and with it the match of the lattices)", "Sharp joins with ZrAl(001) (what changes is the other conductor, and with it the match of the lattices)"], "method": {"structure": "Plane-wave PAW r²SCAN in our DFT code, at 0 K, with a smooth cutoff centred on 450 eV and no spin–orbit coupling. The slab has 120 atoms and 95 Å², with vacuum beyond it and a dipole correction. Its crystals share one plane lattice, at which each bulk was relaxed along the normal. Each lead's outer planes keep that bulk's spacing, and the upper ones move as one block. The rest was relaxed with 10 k-points in the plane and 0.2 eV of Gaussian smearing, without spin.", "search": "The learned potentials PET-MAD-XS and PET-MAD proposed forms, in 945 relaxations and short anneals. Those varied each crystal's translation and twin, and the number of each lead's atoms at its face (by whole formula units), which come from or go to its bulk. The first, independent searches ended 0.00 and 0.01 J/m² over PET-MAD's lowest, and others went on from their forms, so a lower one may well exist. r²SCAN relaxed 6 forms, and the lowest that kept both leads' crystals whole is given, whose start PET-MAD had put 0.06 J/m² over its own. The faces, their terminations and orientation, and the repeat were chosen, and not searched. The interfaces were kept sharp, so mixing and reaction weren't tried.", "resistance": "Landauer transmission at zero bias between two semi-infinite perfect crystals, from plane-wave PAW DFT in our DFT code, in r²SCAN, PBEsol and LAK (the meta-GGA of Lebeda, Aschebrock and Kümmel), all on one structure. The junction's potential comes from a slab of 250 atoms, with about 15 Å or more of each crystal, k-points that span 38 Å or more, a Gaussian smearing of 0.1 eV and no search for lower electronic states. Each crystal's potential comes from a bulk run of its own. The plane waves fade out smoothly around 450 eV in r²SCAN, 300 eV in PBEsol and 570 eV in LAK. The conductance per area, G, is averaged over the electrons' energies at 300 K, with the atoms at rest, and is summed over 52 inequivalent k-points in r²SCAN, on a fixed mesh of 10×10. With G₁ and G₂ the perfect crystals' ballistic conductances, the specific resistance is 1/G − (1/G₁ + 1/G₂)/2, a formula that takes the arriving electrons' directions to be randomised. 1 fΩ m² is 10⁻¹⁵ Ω m².", "adhesion": "The work of adhesion parts two materials. A bare lead is left with a perfect, pure face, for which any atoms come from or go to its bulk. Each half keeps the stack's plane lattice, and was shaken and relaxed by r²SCAN, with no search for reconstructions. The energies are single points with 20 k-points and 0.15 eV of smearing, extrapolated to none, each with a search for lower electronic states, which tries other magnetic orders in r²SCAN only. PBEsol and RPBE use r²SCAN's structures, scaled evenly to their own mean volume of the two leads."}, "checks_and_errors": {"resistance": "This method missed its lab check. On sharp joins of 27 pairs of elemental metals, the main method differed from the resistances measured in cold, mostly sputtered multilayers by a factor of 1.8 on average, with 16 too high, and several off by over threefold. A magnet counted by a quarter of the sum of its two spins' resistances. Without the 4 pairs that mix most in those samples the mean factor was 1.6. Where two pairs' measurements differ by over 75%, it ordered them rightly 83% of the time. Through a layer of h-BN it was many orders of magnitude under the one measurement, whose transferred sheet may not have been in clean contact. We found no usable measurement for a conducting liner, a residue or a compound's join. As a second code, SIESTA with TBtrans repeated 88 of our smaller junctions in PBEsol, on the same structures and by the same formula. Of those, 53 had a liner or residue, and 81 were drawn at random. It gave no result on 2 more. It hadn't finished 2 more. Our DFT code's whole resistance differed from SIESTA's by a median 1.9%, and by at most 17%.", "adhesion": "Works of adhesion missed our lab check, on 12 similar pairs, nearly all with Cu. Clean cells at 0 K differed from the measurements, most of which were made hot, by 99% of their size on average (10 too high).", "our_tests_of_these_stacks": "In 12 stacks, longer leads with refined k-points moved the resistance by under 4%, but by 9% through graphene. In eight, denser k-points moved the work by under 1%. Relaxing 4 Å more of each lead moved the work by up to 3%, and the resistance by up to 4% in six joins and by 5, 9 and 21% through three crystalline films. In 12 joins drawn at random, a search of twice the effort from another seed found a form over 0.01 J/m² lower once, by 0.02 J/m². Another orientation can change both values far more. ", "limits": "A real join is often rough, mixed or contaminated. A small repeat has no widely spaced misfit dislocations, and fixes the crystals' orientation and strain."}, "layers_in_r²SCAN": {"lower Mo": {"crystal": "bcc", "surface_cells": 14, "principal_strains_in_the_plane_percent": [-1.3, -2.0], "strain_along_the_normal_percent": 1.5}, "upper ZrAl": {"crystal": "CrB type", "axes_of_its_indices_A": [3.4, 10.9, 4.3], "surface_cells": 5, "principal_strains_in_the_plane_percent": [2.1, 1.4], "strain_along_the_normal_percent": -1.2, "least_angle_between_its_closest_rows_and_those_of_the_crystal_below_deg": 7}, "atoms_added_to_the_lower_and_the_upper_lead's_perfect_face": [0, 0]}, "resistance": {"by_method": {"r²SCAN": {"specific_resistance_fOhm_m2": 2.28, "conductance_per_fOhm_m2": 0.2623, "perfect_crystal's_ballistic_conductance_per_fOhm_m2": {"lower Mo": 1.21, "upper ZrAl": 0.449}, "percent_of_channels_reflected": {"lower Mo": 78.3, "upper ZrAl": 41.6}, "percent_that_must_reflect_for_want_of_a_channel_at_the_same_wavevector_of_this_cell": {"lower Mo": 63.0, "upper ZrAl": 0.0}, "change_in_the_resistance_on_every_other_k_point_percent": 2.4}, "PBEsol": {"specific_resistance_fOhm_m2": 2.22, "conductance_per_fOhm_m2": 0.2682, "perfect_crystal's_ballistic_conductance_per_fOhm_m2": {"lower Mo": 1.24, "upper ZrAl": 0.452}, "percent_of_channels_reflected": {"lower Mo": 78.3, "upper ZrAl": 40.7}, "percent_that_must_reflect_for_want_of_a_channel_at_the_same_wavevector_of_this_cell": {"lower Mo": 63.0, "upper ZrAl": 0.0}, "change_in_the_resistance_on_every_other_k_point_percent": 2.8}, "LAK": {"specific_resistance_fOhm_m2": 2.37, "conductance_per_fOhm_m2": 0.2544, "perfect_crystal's_ballistic_conductance_per_fOhm_m2": {"lower Mo": 1.17, "upper ZrAl": 0.442}, "percent_of_channels_reflected": {"lower Mo": 78.3, "upper ZrAl": 42.4}, "percent_that_must_reflect_for_want_of_a_channel_at_the_same_wavevector_of_this_cell": {"lower Mo": 62.0, "upper ZrAl": 0.0}, "change_in_the_resistance_on_every_other_k_point_percent": 2.9}}, "range_across_methods_as_percent_of_their_mean": 6.6, "what_it_adds_to_a_via_of_10_by_10_nm_in_r²SCAN_ohm": 22.8, "specific_resistance_if_the_join_scattered_every_electron_at_random_from_r²SCAN's_leads_fOhm_m2": 1.53}, "adhesion": {"lower Mo | upper ZrAl": {"work_of_adhesion_J_m2": {"r²SCAN": 3.79, "PBEsol": 3.98, "RPBE": 3.29}, "work_functions_of_the_parted_faces_in_r²SCAN_eV": {"lower half": 4.65, "upper half": 3.85}}}, "other_low_forms": [{"r²SCAN_energy_over_the_given_form_J_m2": 0.001, "atoms_added_to_the_lower_and_the_upper_lead's_perfect_face": [0, 2], "r²SCAN_specific_resistance_fOhm_m2": 2.17, "doubts": ["Some of these results are doubtful; see the notes after them."], "notes_on_the_results": {"doubts": ["In r²SCAN: a crystal's potential in the slab strays from its bulk's by over 0.15 eV somewhere, so the slab may be too short."]}}], "with_copper_for_comparison": {"Cu(111) | Mo(110)": {"specific_resistance_fOhm_m2": {"r²SCAN": 1.46, "PBEsol": 1.39, "LAK": 1.53}, "work_of_adhesion_J_m2": {"r²SCAN": 3.58, "PBEsol": 3.82, "RPBE": 2.85}}, "Cu(111) | ZrAl(001)": {"specific_resistance_fOhm_m2": {"r²SCAN": 2.26, "PBEsol": 2.27, "LAK": 2.29}, "work_of_adhesion_J_m2": {"r²SCAN": 2.83, "PBEsol": 2.99, "RPBE": 2.25}}}, "bonds_and_charges_in_r²SCAN": {"lower Mo | upper ZrAl": {"spacing_of_the_two_first_layers_A": 2.32, "their_ranges_of_heights_A": [0.22, 0.19], "pairs_of_the_two_materials": {"Mo-Al": {"shortest_A": 2.64, "within_3.19_A": {"per_nm2": 16.8, "mean_A": 2.82}}, "Mo-Zr": {"shortest_A": 2.68, "within_3.48_A": {"per_nm2": 17.9, "mean_A": 3.01}}}, "atoms_at_the_interface": {"lower Mo": {"Mo": {"atoms": 14, "mean_hirshfeld_moment_muB": 0.0}}, "upper ZrAl": {"Zr": {"atoms": 5, "mean_hirshfeld_moment_muB": 0.0}, "Al": {"atoms": 5, "mean_hirshfeld_moment_muB": 0.0}}}}, "the leads' deeper relaxed planes": {"lower Mo": {"Mo": {"atoms": 28, "mean_hirshfeld_moment_muB": 0.0}}, "upper ZrAl": {"Zr": {"atoms": 10, "mean_hirshfeld_moment_muB": 0.0}, "Al": {"atoms": 10, "mean_hirshfeld_moment_muB": 0.0}}}}, "notes": ["r²SCAN found moments of up to 0.2 μB in the stack and 0.2 μB in the upper half, counting the slab's far faces. The other methods' single points lost them, so those moments may be an artefact of r²SCAN."], "structure": {"about": "The relaxed slab. Its first 28 atoms and its next 20 are perfect crystal, which the lower and the upper lead continue.", "cell_A": [[10.1822, 0.0, 0.0], [-4.2168, 9.3335, 0.0], [0.0, 0.0, 34.0]], "atoms_A": [["Mo", 0.5, 5.333, 8.76], ["Mo", 3.108, 6.0, 8.76], ["Mo", 5.716, 6.667, 8.76], ["Mo", -1.859, 7.333, 8.76], ["Mo", 0.749, 8.0, 8.76], ["Mo", 3.357, 8.667, 8.76], ["Mo", 0.0, 0.0, 8.76], ["Mo", 2.608, 0.667, 8.76], ["Mo", 5.216, 1.333, 8.76], ["Mo", 7.824, 2.0, 8.76], ["Mo", 0.25, 2.667, 8.76], ["Mo", 2.858, 3.333, 8.76], ["Mo", 5.466, 4.0, 8.76], ["Mo", -2.108, 4.667, 8.76], ["Mo", 1.679, 4.333, 6.5], ["Mo", 4.287, 5.0, 6.5], ["Mo", 6.895, 5.667, 6.5], ["Mo", -0.68, 6.333, 6.5], ["Mo", 1.928, 7.0, 6.5], ["Mo", 4.536, 7.667, 6.5], ["Mo", -3.038, 8.333, 6.5], ["Mo", -0.43, 9.0, 6.5], ["Mo", 6.395, 0.333, 6.5], ["Mo", 9.003, 1.0, 6.5], ["Mo", 1.429, 1.667, 6.5], ["Mo", 4.037, 2.333, 6.5], ["Mo", 6.645, 3.0, 6.5], ["Mo", -0.929, 3.667, 6.5], ["Zr", 1.172, 2.353, 24.218], ["Zr", 5.595, 6.086, 24.218], ["Zr", 4.052, 0.486, 24.218], ["Zr", -1.708, 4.219, 24.218], ["Zr", 2.715, 7.953, 24.218], ["Al", 2.773, 4.867, 24.218], ["Al", -2.987, 8.6, 24.218], ["Al", 5.652, 3.0, 24.218], ["Al", -0.107, 6.734, 24.218], ["Al", 8.532, 1.134, 24.218], ["Zr", 3.68, 3.107, 26.33], ["Zr", -2.08, 6.84, 26.33], ["Zr", 6.559, 1.24, 26.33], ["Zr", 0.8, 4.973, 26.33], ["Zr", 5.222, 8.707, 26.33], ["Al", 2.079, 0.592, 26.33], ["Al", 6.502, 4.326, 26.33], ["Al", 0.742, 8.059, 26.33], ["Al", -0.801, 2.459, 26.33], ["Al", 3.622, 6.192, 26.33], ["Mo", -3.069, 8.364, 15.544], ["Mo", -0.477, 9.004, 15.6], ["Mo", 6.397, 0.256, 15.426], ["Mo", 8.916, 1.013, 15.523], ["Mo", 1.325, 1.731, 15.646], ["Mo", 4.101, 2.256, 15.449], ["Mo", 6.629, 2.993, 15.498], ["Mo", -1.014, 3.774, 15.606], ["Mo", 1.778, 4.297, 15.514], ["Mo", 4.357, 4.958, 15.52], ["Mo", 6.887, 5.741, 15.49], ["Mo", -0.624, 6.342, 15.543], ["Mo", 1.959, 6.953, 15.534], ["Mo", 4.533, 7.639, 15.446], ["Mo", -1.859, 7.356, 13.287], ["Mo", 0.73, 8.005, 13.26], ["Mo", 3.349, 8.667, 13.242], ["Mo", 0.004, 0.012, 13.282], ["Mo", 2.59, 0.676, 13.295], ["Mo", 5.194, 1.342, 13.261], ["Mo", 7.831, 1.996, 13.266], ["Mo", 0.244, 2.672, 13.312], ["Mo", 2.838, 3.347, 13.295], ["Mo", 5.474, 3.999, 13.253], ["Mo", -2.098, 4.672, 13.273], ["Mo", 0.487, 5.346, 13.303], ["Mo", 3.104, 6.001, 13.249], ["Mo", 5.72, 6.669, 13.249], ["Mo", -0.679, 6.335, 11.022], ["Mo", 1.922, 6.999, 11.018], ["Mo", 4.538, 7.665, 11.014], ["Mo", -3.034, 8.338, 11.021], ["Mo", -0.436, 9.006, 11.021], ["Mo", 6.395, 0.331, 11.009], ["Mo", 9.008, 1.003, 11.017], ["Mo", 1.426, 1.674, 11.029], ["Mo", 4.033, 2.334, 11.016], ["Mo", 6.646, 2.999, 11.014], ["Mo", -0.927, 3.669, 11.027], ["Mo", 1.673, 4.333, 11.024], ["Mo", 4.283, 4.997, 11.015], ["Mo", 6.898, 5.667, 11.02], ["Zr", 3.529, 3.133, 17.919], ["Zr", -2.077, 6.836, 17.906], ["Zr", 6.564, 1.311, 17.916], ["Zr", 0.709, 4.991, 17.922], ["Zr", 5.269, 8.723, 17.904], ["Al", 2.186, 0.459, 17.799], ["Al", 6.302, 4.377, 17.753], ["Al", 0.767, 7.999, 17.752], ["Al", -0.6, 2.332, 17.801], ["Al", 3.491, 6.202, 17.734], ["Zr", 1.209, 2.298, 20.041], ["Zr", 5.548, 6.093, 20.011], ["Zr", 4.064, 0.448, 20.011], ["Zr", -1.733, 4.177, 19.958], ["Zr", 2.696, 7.948, 20.008], ["Al", 2.725, 4.896, 20.002], ["Al", -2.969, 8.568, 20.019], ["Al", 5.597, 3.025, 19.975], ["Al", -0.13, 6.732, 20.016], ["Al", 8.56, 1.115, 19.992], ["Zr", 3.658, 3.092, 22.115], ["Zr", -2.096, 6.801, 22.132], ["Zr", 6.545, 1.229, 22.099], ["Zr", 0.776, 4.948, 22.125], ["Zr", 5.21, 8.683, 22.122], ["Al", 2.097, 0.561, 22.12], ["Al", 6.494, 4.316, 22.094], ["Al", 0.739, 8.045, 22.118], ["Al", -0.811, 2.457, 22.1], ["Al", 3.6, 6.19, 22.116]]}, "run_times": ["r²SCAN relaxation of a bulk crystal, in our DFT code (1 atoms): 4 s on 8 vCPUs (AMD EPYC).", "r²SCAN relaxation of a bulk crystal, in our DFT code (4 atoms): 33 s on 16 vCPUs (AMD EPYC).", "r²SCAN relaxation of the bulk crystals on their common plane lattice, in our DFT code (4 atoms): 53 s on 16 vCPUs (AMD EPYC).", "search for the stack's forms with the learned potentials PET-MAD-XS and PET-MAD, 4 runs (122 atoms): 617 to 905 s each on 16 vCPUs (AMD EPYC, Intel Xeon).", "r²SCAN relaxation of the stack, in our DFT code, 6 runs (119 to 124 atoms): 556 to 3,023 s each on 16 vCPUs (AMD EPYC, Intel Xeon).", "r²SCAN single point of a strained bulk crystal, in our DFT code, 2 runs (1 to 4 atoms): 40 to 46 s each on 16 vCPUs (AMD EPYC, Intel Xeon).", "r²SCAN single point, in our DFT code, 2 runs (120 to 122 atoms): 3,146 to 4,485 s each on 32 vCPUs (AMD EPYC, AMD EPYC 9755).", "r²SCAN relaxation of one of the parted halves, in our DFT code, 2 runs (50 to 70 atoms): 84 to 163 s each on 16 vCPUs (AMD EPYC, Intel Xeon 6975P-C).", "r²SCAN single point, in our DFT code, 2 runs (50 to 70 atoms): 1,763 to 2,053 s each on 16 vCPUs (Intel Xeon 6975P-C).", "PBEsol relaxation of a bulk crystal, in our DFT code (1 atoms): 6 s on 8 vCPUs (AMD EPYC).", "PBEsol relaxation of a bulk crystal, in our DFT code (4 atoms): 18 s on 16 vCPUs (AMD EPYC).", "PBEsol single point, in our DFT code, 2 runs (50 to 70 atoms): 269 to 1,563 s each on 16 vCPUs (Intel Xeon, Intel Xeon 6975P-C).", "RPBE relaxation of a bulk crystal, in our DFT code (1 atoms): 6 s on 8 vCPUs (AMD EPYC).", "RPBE relaxation of a bulk crystal, in our DFT code (4 atoms): 54 s on 16 vCPUs (Intel Xeon).", "RPBE single point, in our DFT code, 2 runs (50 to 70 atoms): 282 to 644 s each on 16 vCPUs (Intel Xeon 6975P-C).", "PBEsol single point, in our DFT code (120 atoms): 34 s on one H100.", "RPBE single point, in our DFT code (120 atoms): 46 s on one H100.", "r²SCAN transmission in our DFT code, 2 runs (250 to 252 atoms): 123 to 138 s each on one H100.", "PBEsol transmission in our DFT code (250 atoms): 104 s on one H100.", "LAK transmission in our DFT code (250 atoms): 187 s on one H100."]}